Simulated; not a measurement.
{"formula": "Ca5Bi3F", "space_group": "I4/mcm", "property": "point defect", "of": {"defect": "Ca vacancy", "site": ["Ca", "16l", 0.1466, 0.6466, 0.1421]}, "method": {"name": "r²SCAN+rVV10 supercell at one k-point, searched from several starting structures in PBEsol, corrected for its size, and set against HSE06's band edges", "program": "VASP 6.6.1, with our DFT code for the band edges and the permittivity, and pydefect 0.10.1 for the correction", "known_error": "This sort of defect wasn't checked systematically, but donors' levels deeper than 0.1 eV were 0.4 eV from measured ones on average, and anion vacancies' 0.6 eV, and localised holes were up to 0.8 eV too deep; formation energies were 0.5 eV off for Schottky and Frenkel pairs, nearly all in halides, and a like calculation of neutral oxygen vacancies was 0.8 eV off."}, "notes": ["Charges from +2 to −2 were calculated, in a supercell of 72 atoms whose images lie 12.2 Å apart. There, at one mean-value k-point, away from Γ, VASP relaxed 16 defect structures with PBEsol, and then, with r²SCAN+rVV10, the best at each charge that the defect held. A relaxation stops, often at its first step in the second functional, once it is predicted to gain under 4 meV more in the first or 8 meV in the second, and that gain is counted. One that runs out of steps may have up to 50 meV left. The size correction (after Kumagai and Oba) uses a static permittivity of 18 to 25 by axis, from our DFT code's perturbation theory with r²SCAN. That functional gives this crystal a direct gap of only 0.48 eV, so the permittivity is a rough one, from a coarse k-mesh that avoids the points of high symmetry. Of two sites it is on the one that is lowest at a charge of −2, by 0.54 eV in PBEsol. Its other charges were started only there, and on another site its levels may differ.", "At a charge of 0 or above, the vacancy's holes can bond the anions around it in many ways. So further starting structures brought those anions together, or moved one towards the empty site. The most promising new structures, if any, were also relaxed in r²SCAN+rVV10, and count where it finds them clearly lower. A still lower one isn't ruled out.", "F₂ is taken as no richer than at 1000 K and 1 bar, and all else is at 0 K.", "The remaining notes are on the crystal's structure and ground state.", "Without spin–orbit coupling, the gap in r²SCAN+rVV10 of a compound of Pb, Bi or Po can be far wider than the real one, as it is in PbTe and Bi₂Te₃.", "With spin–orbit coupling a gap in r²SCAN+rVV10 is usually too narrow, so it needn't be nearer the real one than the gap without."], "caution": "Some of these results are doubtful; see the notes after them.", "structure": {"cell": {"a": 8.601, "c": 13.937}, "sites": [["Ca", "4c", 0, 0, 0], ["Ca", "16l", 0.1466, 0.6466, 0.1421], ["Bi", "4a", 0, 0, 0.25], ["Bi", "8h", 0.3429, 0.8429, 0], ["F", "4b", 0, 0.5, 0.25]], "relaxed_in": "r²SCAN+rVV10", "starting_structure": "a guess, made by putting other elements into another crystal's structure, and relaxing or resizing it with learned potentials"}, "values": {"host_band_gap_eV": 0.42, "stable_charges": [0, -1, -2], "further_charges_may_be_stable": true, "transition_levels": [{"charges": "0/-1", "above_valence_band_eV": null, "below_conduction_band_eV": null}, {"charges": "-1/-2", "above_valence_band_eV": 0.15, "below_conduction_band_eV": 0.27}], "formation_energy_with_fermi_level_at_valence_band_top_eV": {"0": null, "-1": 0.87, "-2": 1.02}, "formation_energy_with_fermi_level_in_mid_gap_eV": 0.6, "growth_for_these_energies": {"favours_the_defect": "most", "chemical_potentials_from_elements_at_0_K_eV": {"Ca": -1.57}, "in_equilibrium_with": ["solid Ca₅Bi₄ from our own calculations", "solid Ca₂BiF₂ from Alexandria"]}, "opposite_growth": {"chemical_potentials_from_elements_at_0_K_eV": {"Ca": -0.5}, "in_equilibrium_with": ["solid CaF₂ from the Materials Project", "solid Ca₅Bi₃ from the Materials Project"], "adds_to_formation_energy_eV": 1.07}, "unpaired_electrons": {"-1": 1, "-2": 0}}, "ground_state": {"method": "r²SCAN+rVV10", "program": "our DFT code", "energy_above_hull_meV_per_atom": 0, "magnetic_order": "none"}, "notes_on_the_results": {"notes": ["Aligned by the mean electrostatic potential, HSE06's valence-band top lies 0.10 eV below r²SCAN+rVV10's, and its conduction-band bottom 0.09 eV below r²SCAN+rVV10's, whose gap is 0.41 eV with the supercell's settings. Spin–orbit coupling is left out, and may narrow that gap by up to about 1 eV. Unless it is said below, a deep level stays put while those edges move, so its depth changes by that edge's shift.", "The level (0/−1) isn't given: a further hole may well be held like the one before it, but this method can't show how deeply. At the level (−1/−2) the hole is localised on a pair of Bi that were 3.94 Å apart. Its energy is taken from the orbital that it empties, in the distorted cell with that orbital filled, since r²SCAN would spread it out, and moves with the valence-band top from r²SCAN to HSE06. In our tests holes that spread this far over their neighbours came out 0.2 to 0.3 eV too deep in a cell of the usual size. So this acceptor may really be shallow. It isn't known whether the defect can turn positive.", "At a charge of −2, its nearest F (at first 2.33 Å away) moves about 0.25 Å outwards. At a charge of −1 the defect has the localised hole. It is shared by two Bi, which close from 3.94 to 3.74 Å and hold 30% and 19% of its orbital.", "The following capture's numbers are only for information, and aren't settled, since the carrier is loosely trapped, and in GaN such a one's emission came out 0.8 eV too low. At a charge of −1 the defect can capture an electron from the conduction-band bottom, which frees 0.27 eV. The atoms then move, by 2.8 amu^½ Å in mass-weighted distance, and give 0.21 eV to phonons, so the emission peaks at 0.06 eV. Of that relaxation, 0.07 eV is the correction for the cell's size, mostly for the ions' polarisation beyond it. The motion and its forces are only those within the cell. By the forces that set off that motion, the phonons' mean energy is 21 meV, and so the Huang–Rhys factor is 10. That makes the band 0.16 eV wide at half its height in the cold, and 0.25 eV at 300 K. The two states' parabolas cross 0.00 eV up, which is the classical barrier to capture without light. Any error in HSE06's gap passes into these energies.", "These numbers aren't settled, and are only for information. With the Fermi level at the valence-band top, the formation energy came out at 0.86 eV or less at a charge of 0. A bound isn't a run's energy, but that of the next charge with a weakly bound carrier added.", "With the Fermi level at the valence-band top, the formation energy is 2.51 eV at a charge of +2. By these runs that charge is never stable, and in a larger cell the defect may not keep it."]}, "run_times": {"this_property": ["Our DFT code, r²SCAN single point, 2 runs (18 atoms): 12 s (16 k-points) and 19 s (75 k-points) on 4 vCPUs (AMD EPYC).", "Our DFT code, r²SCAN single point with band energies (18 atoms, 75 k-points, bands at 49 k-points): 19 s on 16 vCPUs (AMD EPYC).", "Our DFT code, r²SCAN single point with band energies (18 atoms, 75 k-points, bands at 3 k-points): 18 s on 4 vCPUs (AMD EPYC).", "Our DFT code, HSE06 single point with band energies (18 atoms, 32 k-points, bands at 1 k-point): 2.6 min on 16 vCPUs (AMD EPYC).", "Our DFT code, r²SCAN single point with band energies (18 atoms, 75 k-points, bands at 4 k-points): 16 s on 4 vCPUs (AMD EPYC).", "Our DFT code, r²SCAN DFPT permittivity and Born charges with their ground state (18 atoms, 16 k-points): 2.9 min on 16 vCPUs (AMD EPYC).", "Our DFT code, r²SCAN DFPT Γ-point phonons with their ground state (18 atoms, 16 k-points): 18 min on 16 vCPUs (AMD EPYC).", "pydefect, finite-size charge corrections, 17 runs: 2 to 7 s each on 4 vCPUs (AMD EPYC), summing to 55 s.", "Its runs, timed or not, include those on the perfect crystal, and any on an element, but not those behind its hull of competing phases."]}}